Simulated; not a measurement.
{"formula": "FeI2", "space_group": "C2/m", "property": "surface energy and band edges", "of": {"face": "(1 1 -1)", "termination": "I, with Fe at 0.29 Å beneath it as cut"}, "method": {"name": "r²SCAN+U+rVV10 (U = 2.5 eV on Fe) on a slab", "program": "dft", "known_error": "Magnets with a gap are untested, and on ten faces of other crystals ionisation energies were on average 0.8 eV too low in r²SCAN and 0.4 eV off in HSE06, and up to 1.7 and 1.1 too low. No slab in those tests had a U."}, "notes": ["Those differ slightly, which adds to the error of any difference between the runs, and can by itself fail a check.", "The slab was started in the crystal's magnetic order, and no other was tried at the face.", "The band edges are the crystal's own, and leave out the face's states in the gap.", "Layers, chains or molecules can stay where the learned potential left them, with forces under the limit, so the outer atoms' moves are unsure.", "The moments are sizes, for each element's outermost atoms, however deep those lie. Each is within a sphere whose radius is about 0.4 of its atom's shortest bond, so a change in that bond at the face changes the value by that alone.", "The cut breaks 6.5 Fe–I (2.88 Å) bonds per nm², for the two new faces together.", "In the slab's middle, the orbitals that have a U started from the crystal's own filling. Near its faces they went on from a thinner slab's, which had started from that too. The free atoms were slightly shaken. The outer ions' other fillings weren't searched, and one may lie lower.", "The slab is bare and stoichiometric. A learned potential (PET-OMat) chose its cut and starting positions, from which r²SCAN+U+rVV10 relaxed it, with its middle held. A reconstruction may have been missed.", "The remaining notes are on the crystal's structure and ground state.", "In our tests on five chlorides and bromides, the gap in r²SCAN with a U was up to 1.5 eV too narrow.", "With spin–orbit coupling a gap in r²SCAN+U+rVV10 is usually too narrow, so it needn't be nearer the real one than the gap without.", "r²SCAN+U+rVV10 can choose the wrong magnetic order, or give one to a crystal that really has none.", "With a U, an order of the d orbitals can distort a crystal far more than it really does."], "caution": "Some of these results are doubtful; see the notes after them.", "values": {"surface_energy_J_per_m2": 0.26, "ionisation_energy_eV": 6.41, "electron_affinity_eV": 4.09, "gap_at_face_eV": 2.1, "filled_surface_states_above_valence_top_eV": 0.22, "tensile_surface_stress_averaged_over_directions_N_per_m": 0.3, "outer_atoms_move_out_from_slab_middle_A": {"I": 0.28}, "moment_within_spheres_of_topmost_atoms_μB": {"Fe": 3.6}, "their_moment_within_spheres_in_the_crystal_μB": {"Fe": 3.63}}, "structure": {"cell": {"a": 6.956, "b": 4.119, "c": 6.773, "beta": 90.5}, "sites": [["Fe", "2a", 0, 0, 0], ["I", "4i", 0.3326, 0, 0.2397]], "relaxed_in": "r²SCAN+U+rVV10 (U = 2.5 eV on Fe)", "starting_structure": "a calculated one from the Materials Project", "slab": {"atoms": 36, "thickness_A": 18.9, "surface_cell": {"a": 8.08, "b": 7.86, "gamma": 76.1}}}, "ground_state": {"method": "r²SCAN+U+rVV10", "program": "dft", "energy_above_hull_meV_per_atom": 0, "magnetic_order": "antiferromagnetic"}, "notes_on_the_results": {"notes": ["A calculation of the band edges in HSE06 failed.", "The values leave out spin–orbit coupling, which takes the crystal's gap from 2.32 to 2.18 eV, and can move both band edges.", "Another cut of this face, which the learned potential puts about as low or lower, wasn't calculated to the end or failed a check.", "The remaining notes are on the crystal's structure and ground state.", "The crystal's relaxation began in space group P-3m1 with 3 atoms in the primitive cell, and didn't keep that symmetry.", "An estimate puts this formula's other structure higher. It rests on a stored DFT result in the DFT code's r²SCAN+U, shifted by a fit to the scale of the DFT code's r²SCAN+U+rVV10. Only the shift depends on a structure that a learned potential relaxed.", "In rougher runs, whose k-points may differ, another magnetic order lies only 1.5 meV per Fe below the one that is given, and has a gap in r²SCAN+U+rVV10 that is about 0.4 eV narrower."]}, "run_times": {"this_property": ["The learned potential PET-OMat, first guess at the structure, which DFT may not use (6 atoms): 10 s on 4 vCPUs (Intel Xeon).", "The learned potential PET-OMat, screening and relaxations of candidate slabs, 3 runs (at most 96 atoms): from 30 s (1 face) to 2.9 min (13 faces) on 16 vCPUs (AMD EPYC), summing to 4.0 min.", "r²SCAN+U+rVV10 relaxation in a fixed cell, 8 runs (spin-polarised): from 18 s (6 atoms, 72 k-points, 4 steps) to 26 min (36 atoms, 6 k-points, cell with vacuum, 7 steps) on 16 vCPUs, summing to 42 min.", "r²SCAN+U+rVV10 single point, 4 runs (spin-polarised): from 36 s (6 atoms, 60 k-points) to 54 s (12 atoms, 6 k-points, cell with vacuum) on 4 vCPUs (Intel Xeon), summing to 2.9 min.", "r²SCAN+U+rVV10 single point, 7 runs (spin-polarised, cell with vacuum): from 18 s (12 atoms, 15 k-points) to 9.5 min (36 atoms, 6 k-points) on 16 vCPUs, summing to 25 min.", "r²SCAN+U+rVV10 single point with band energies, 2 runs (spin-polarised, cell with vacuum): 2.3 min (18 atoms, 15 k-points, bands at 35 k-points) and 6.1 min (36 atoms, 9 k-points, bands at 20 k-points) on 16 vCPUs (Intel Xeon).", "r²SCAN+U+rVV10 single point with band energies (6 atoms, 45 k-points, bands at 1 k-point, spin-polarised): 24 s on 4 vCPUs (Intel Xeon).", "HSE06 single point with band energies (6 atoms, 45 k-points, bands at 8 k-points, spin-polarised): 49 s on 16 vCPUs (AMD EPYC).", "PBEsol+U single point, 2 runs (6 atoms, 16 k-points, spin-polarised): 7 to 11 s each on 4 vCPUs (AMD EPYC).", "PBEsol+U search for the lowest filling of the orbitals (6 atoms, 16 k-points, spin-polarised, light settings): 14 s on 4 vCPUs (AMD EPYC).", "HSE06 single point with band energies (6 atoms, 45 k-points, bands at 8 k-points, spin-polarised): 3.3 min on 16 vCPUs (AMD EPYC).", "HSE06 single point (12 atoms, 6 k-points, spin-polarised, cell with vacuum): 7.6 min on 16 vCPUs (Intel Xeon).", "r²SCAN+U+rVV10 single point, with its SCF unconverged (36 atoms, 9 k-points, spin-polarised, cell with vacuum): 31 min on 16 vCPUs (Intel Xeon).", "r²SCAN+U+rVV10 single point, with its SCF unconverged, 2 runs (36 atoms, 49 k-points, spin-polarised, cell with vacuum): 1.7 to 2.4 h each on 32 vCPUs (Intel Xeon).", "r²SCAN+U+rVV10 single point (36 atoms, 9 k-points, spin-polarised, cell with vacuum): 2.1 h on 32 vCPUs (Intel Xeon).", "r²SCAN+U+rVV10 single point, out of memory (36 atoms, 49 k-points, spin-polarised, cell with vacuum): 12 s on 32 vCPUs (Intel Xeon).", "HSE06 single point, with its SCF unconverged, 2 runs (24 atoms, 4 k-points, spin-polarised, cell with vacuum): 13 to 14 min each on 16 vCPUs (Intel Xeon).", "r²SCAN+U+rVV10 relaxation in a fixed cell, with its SCF unconverged (36 atoms, 6 k-points, spin-polarised, cell with vacuum): 50 min on 16 vCPUs (Intel Xeon).", "r²SCAN+U+rVV10 relaxation in a fixed cell (36 atoms, 6 k-points, spin-polarised, cell with vacuum, 5 steps): 2.1 h on 32 vCPUs (Intel Xeon).", "Together these used 317 vCPU-hours.", "These runs were for 5 cuts of its faces together."]}}